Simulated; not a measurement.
{"formula": "Ca2RuZn2", "space_group": "Immm", "property": "relaxed structure and formation energy", "method": {"name": "r²SCAN", "program": "dft", "known_error": "On alloys and other crystals with few anions or none in our tests, it missed measured formation enthalpies by 0.05 eV per atom and volumes by 1.5% on average. Its competing phases and elements may have used any of our builds. Put on one zero, their energies agreed within 0.13 meV per atom in nine of ten, but about one magnetic run in fifty ended in another state."}, "notes": ["A learned potential took the relaxation's first steps, and DFT finished it. No distortion of lower symmetry was looked for, except any that an order of spins or orbitals brings, so the crystal may be unstable against one.", "The hull is built from a list of measured and predicted phases of these elements, in the same method. Most of those were relaxed by a learned potential and then loosely by DFT, which in a few left the potential's cell as it was.", "In our tests the cohesive energies of 22 transition metals missed by 0.4 eV per atom on average, and a compound carries its elements' errors in proportion.", "The states at the Fermi level are averaged over about 0.1 eV.", "The formation energy is relative to fcc Ca, hcp Ru and hcp Zn.", "Our list of phases has no other structure of this formula, so none was compared."], "structure": {"cell": {"a": 4.175, "b": 5.704, "c": 9.051}, "sites": [["Ca", "4i", 0, 0, 0.3021], ["Ru", "2b", 0, 0.5, 0.5], ["Zn", "4g", 0, 0.2409, 0]], "relaxed_in": "r²SCAN", "before_relaxation": {"source": "a calculated one from the Alexandria database", "space_group": "Immm", "cell": {"a": 4.321, "b": 5.598, "c": 9.08}, "sites": [["Ca", "4i", 0, 0, 0.3044], ["Ru", "2b", 0, 0.5, 0.5], ["Zn", "4g", 0, 0.2415, 0]]}}, "values": {"formation_energy_eV_per_atom": -0.145, "energy_above_hull_meV_per_atom": 69, "cohesive_energy_eV_per_atom": 2.83, "band_gap_eV": 0.0, "states_at_fermi_level_per_eV_per_atom": 0.55, "unenhanced_sommerfeld_coefficient_mJ_per_K2_per_mol_of_atoms": 1.29, "density_g_per_cm3": 4.81, "volume_Å3_per_atom": 21.56, "magnetic_order": "none", "dimensions_of_bonding": 3, "is_polar": false, "nearest_neighbours_Å": {"Ru–Zn": 2.5, "Ca–Zn": 3.06}, "neighbours": {"Ca": "6 Zn (2 at 3.06 and 4 at 3.12 Å), 4 Ru (2 at 3.37 and 2 at 3.44 Å) and 5 Ca (1 at 3.58 and 4 at 3.66 Å)", "Ru": "4 Zn at 2.50 Å and 8 Ca (4 at 3.37 and 4 at 3.44 Å) [icosahedron]", "Zn": "2 Ru at 2.50 Å, 2 Zn at 2.75 and 2.96 Å and 6 Ca (2 at 3.06 and 4 at 3.12 Å)"}, "lowest_mixture_of_other_formulas": [{"formula": "CaRuZn", "space_group": "Imma", "share_of_atoms": 0.429, "formation_energy_eV_per_atom": -0.189, "structure_is_from": "Alexandria"}, {"formula": "Ca2RuZn3", "space_group": "R-3m", "share_of_atoms": 0.343, "formation_energy_eV_per_atom": -0.261, "structure_is_from": "Alexandria"}, {"formula": "Ca5Zn3", "space_group": "I4/mcm", "share_of_atoms": 0.229, "formation_energy_eV_per_atom": -0.191, "structure_is_from": "the Materials Project"}], "energy_above_that_mixture_meV_per_atom": 69}, "notes_on_the_results": {"notes": ["No lower state came from starting with parallel or opposed spins."]}, "run_times": {"relaxation_and_ground_state": ["The learned potential PET-MAD, first guess at the structure, which DFT may not use (5 atoms): 11 s on 4 vCPUs (Intel Xeon).", "r²SCAN single point, 9 runs: from 6 s (5 atoms, 288 k-points, light settings) to 16 s (10 atoms, 150 k-points, spin-polarised, light settings) on 4 vCPUs (AMD EPYC), summing to 89 s.", "r²SCAN single point, 3 runs (10 atoms, spin-polarised, light settings): from 7 s (180 k-points) to 8 s (144 k-points) on 16 vCPUs (AMD EPYC), summing to 23 s.", "r²SCAN relaxation, 2 runs (5 atoms, 432 k-points): 7 s (2 steps) and 12 s (8 steps) on 4 vCPUs (AMD EPYC).", "r²SCAN single point with band energies (5 atoms, 480 k-points, bands at 313 k-points): 20 s on 4 vCPUs (AMD EPYC).", "Together these used 15 vCPU-minutes."]}}